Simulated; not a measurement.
{"formula": "Sr2TiO4", "space_group": "P2_1/c", "property": "infrared spectrum", "method": {"name": "r²SCAN, from the harmonic vibrations at Γ and the Born charges", "program": "dft", "known_error": "In our tests of r²SCAN on 200 measured infrared and Raman lines of 41 crystals, half of the frequencies were within 1.6% and nine in ten within 7%, soft ones worst, but no intensity was compared with a measurement."}, "notes": ["By symmetry, the optical modes are 21Ag + 21Bg, seen in Raman spectra alone; and 20Au + 19Bu, seen in infrared spectra alone.", "Only a few kinds of bond are examined in naming a mode's motion, so it may also stretch others.", "The lines are at their harmonic, transverse frequencies. Stability away from Γ wasn't calculated. Intensities are areas, averaged over directions and for a mole of the formula as it's written. A relative one has the largest as 100, and is null where symmetry forbids the line. Brackets give the direction of the field that is absorbed. Only the main shares of the kinetic energy are given.", "The remaining notes are on the crystal's structure and ground state.", "In a wide-gap oxide of Ti, V, Nb, Ta, Mo or W, the gap in r²SCAN is typically 0 to 15% below the measured edge of absorption, by our tests."], "caution": "Some of these results are doubtful; see the notes after them.", "values": {"infrared_active_lines": 39, "strongest_line_cm-1": 676, "its_intensity_km_per_mol": 977, "total_intensity_km_per_mol": 4819, "highest_polar_longitudinal_frequency_cm-1": 859, "lines": [{"frequency_cm-1": 67, "symmetry": "Bg", "relative_intensity": null, "raman_active": true, "kinetic_energy": "Sr 73%, O 18%"}, {"frequency_cm-1": 78, "symmetry": "Au (∥ b)", "relative_intensity": 0, "raman_active": false, "kinetic_energy": "Sr 71%, O 19%"}, {"frequency_cm-1": 79, "symmetry": "Bu (⊥ b)", "relative_intensity": 0, "raman_active": false, "kinetic_energy": "Sr 55%, O 27%, Ti 18%"}, {"frequency_cm-1": 85, "symmetry": "Ag", "relative_intensity": null, "raman_active": true, "kinetic_energy": "Sr 74%, O 19%"}, {"frequency_cm-1": 88, "symmetry": "Au (∥ b)", "relative_intensity": 2, "raman_active": false, "kinetic_energy": "Sr 74%, O 25%"}, {"frequency_cm-1": 90, "symmetry": "Ag", "relative_intensity": null, "raman_active": true, "kinetic_energy": "Sr 74%, O 21%"}, {"frequency_cm-1": 97, "symmetry": "Au (∥ b)", "relative_intensity": 1, "raman_active": false, "kinetic_energy": "Sr 76%, O 17%"}, {"frequency_cm-1": 101, "symmetry": "Bg", "relative_intensity": null, "raman_active": true, "kinetic_energy": "Sr 79%"}, {"frequency_cm-1": 107, "symmetry": "Ag", "relative_intensity": null, "raman_active": true, "kinetic_energy": "Sr 65%, O 23%"}, {"frequency_cm-1": 111, "symmetry": "Bg", "relative_intensity": null, "raman_active": true, "kinetic_energy": "Sr 70%, O 15%"}, {"frequency_cm-1": 112, "symmetry": "Ag", "relative_intensity": null, "raman_active": true, "kinetic_energy": "Sr 78%"}, {"frequency_cm-1": 115, "symmetry": "Bg", "relative_intensity": null, "raman_active": true, "kinetic_energy": "Sr 84%"}, {"frequency_cm-1": 117, "symmetry": "Bu (⊥ b)", "relative_intensity": 3, "raman_active": false, "kinetic_energy": "O 53%, Sr 47%"}, {"frequency_cm-1": 121, "symmetry": "Ag", "relative_intensity": null, "raman_active": true, "kinetic_energy": "Sr 72%, O 25%"}, {"frequency_cm-1": 130, "symmetry": "Au (∥ b)", "relative_intensity": 0, "raman_active": false, "kinetic_energy": "Sr 79%, O 20%"}, {"frequency_cm-1": 132, "symmetry": "Ag", "relative_intensity": null, "raman_active": true, "kinetic_energy": "Sr 82%"}, {"frequency_cm-1": 134, "symmetry": "Bg", "relative_intensity": null, "raman_active": true, "kinetic_energy": "Sr 70%, O 19%"}, {"frequency_cm-1": 135, "symmetry": "Au (∥ b)", "relative_intensity": 0, "raman_active": false, "kinetic_energy": "Sr 70%, O 29%"}, {"frequency_cm-1": 137, "symmetry": "Bu (⊥ b)", "relative_intensity": 12, "raman_active": false, "kinetic_energy": "Sr 74%, O 19%"}, {"frequency_cm-1": 140, "symmetry": "Bu (⊥ b)", "relative_intensity": 4, "raman_active": false, "kinetic_energy": "Sr 49%, O 48%"}, {"frequency_cm-1": 143, "symmetry": "Ag", "relative_intensity": null, "raman_active": true, "kinetic_energy": "Sr 56%, O 34%"}, {"frequency_cm-1": 151, "symmetry": "Au (∥ b)", "relative_intensity": 2, "raman_active": false, "kinetic_energy": "Sr 49%, O 45%"}, {"frequency_cm-1": 156, "symmetry": "Bu (⊥ b)", "relative_intensity": 0, "raman_active": false, "kinetic_energy": "Sr 76%, O 23%"}, {"frequency_cm-1": 159, "symmetry": "Bu (⊥ b)", "relative_intensity": 19, "raman_active": false, "kinetic_energy": "O 52%, Sr 38%"}, {"frequency_cm-1": 166, "symmetry": "Bg", "relative_intensity": null, "raman_active": true, "kinetic_energy": "Sr 59%, O 30%"}, {"frequency_cm-1": 173, "symmetry": "Au (∥ b)", "relative_intensity": 2, "raman_active": false, "kinetic_energy": "O 54%, Sr 29%, Ti 17%"}, {"frequency_cm-1": 181, "symmetry": "Ag", "relative_intensity": null, "raman_active": true, "kinetic_energy": "O 48%, Ti 30%, Sr 23%", "motion": "shifts TiO₄ groups"}, {"frequency_cm-1": 184, "symmetry": "Bg", "relative_intensity": null, "raman_active": true, "kinetic_energy": "O 73%, Ti 17%"}, {"frequency_cm-1": 187, "symmetry": "Au (∥ b)", "relative_intensity": 35, "raman_active": false, "kinetic_energy": "O 45%, Sr 44%"}, {"frequency_cm-1": 191, "symmetry": "Bg", "relative_intensity": null, "raman_active": true, "kinetic_energy": "Sr 61%, O 28%"}, {"frequency_cm-1": 195, "symmetry": "Bu (⊥ b)", "relative_intensity": 27, "raman_active": false, "kinetic_energy": "Sr 43%, O 43%"}, {"frequency_cm-1": 196, "symmetry": "Ag", "relative_intensity": null, "raman_active": true, "kinetic_energy": "O 54%, Sr 28%, Ti 19%"}, {"frequency_cm-1": 200, "symmetry": "Bu (⊥ b)", "relative_intensity": 15, "raman_active": false, "kinetic_energy": "O 59%, Sr 24%, Ti 17%"}, {"frequency_cm-1": 201, "symmetry": "Bg", "relative_intensity": null, "raman_active": true, "kinetic_energy": "O 57%, Sr 31%"}, {"frequency_cm-1": 206, "symmetry": "Au (∥ b)", "relative_intensity": 0, "raman_active": false, "kinetic_energy": "O 44%, Ti 44%", "motion": "shifts TiO₄ groups"}, {"frequency_cm-1": 209, "symmetry": "Ag", "relative_intensity": null, "raman_active": true, "kinetic_energy": "O 46%, Ti 29%, Sr 25%", "motion": "shifts TiO₄ groups"}, {"frequency_cm-1": 214, "symmetry": "Bu (⊥ b)", "relative_intensity": 4, "raman_active": false, "kinetic_energy": "Sr 52%, O 40%"}, {"frequency_cm-1": 216, "symmetry": "Ag", "relative_intensity": null, "raman_active": true, "kinetic_energy": "O 90%", "motion": "turns TiO₄ groups"}, {"frequency_cm-1": 217, "symmetry": "Bg", "relative_intensity": null, "raman_active": true, "kinetic_energy": "O 44%, Sr 30%, Ti 26%"}, {"frequency_cm-1": 218, "symmetry": "Au (∥ b)", "relative_intensity": 1, "raman_active": false, "kinetic_energy": "O 70%, Sr 17%", "motion": "turns TiO₄ groups"}, {"frequency_cm-1": 234, "symmetry": "Bg", "relative_intensity": null, "raman_active": true, "kinetic_energy": "O 70%, Ti 18%"}, {"frequency_cm-1": 240, "symmetry": "Bu (⊥ b)", "relative_intensity": 2, "raman_active": false, "kinetic_energy": "O 85%", "motion": "turns TiO₄ groups"}, {"frequency_cm-1": 245, "symmetry": "Au (∥ b)", "relative_intensity": 0, "raman_active": false, "kinetic_energy": "O 86%", "motion": "turns TiO₄ groups"}, {"frequency_cm-1": 247, "symmetry": "Bg", "relative_intensity": null, "raman_active": true, "kinetic_energy": "O 86%", "motion": "turns TiO₄ groups"}, {"frequency_cm-1": 250, "symmetry": "Ag", "relative_intensity": null, "raman_active": true, "kinetic_energy": "O 83%", "motion": "turns TiO₄ groups"}, {"frequency_cm-1": 285, "symmetry": "Bu (⊥ b)", "relative_intensity": 0, "raman_active": false, "kinetic_energy": "O 85%", "motion": "bends TiO₄ groups"}, {"frequency_cm-1": 295, "symmetry": "Ag", "relative_intensity": null, "raman_active": true, "kinetic_energy": "O 92%", "motion": "bends TiO₄ groups"}, {"frequency_cm-1": 304, "symmetry": "Au (∥ b)", "relative_intensity": 0, "raman_active": false, "kinetic_energy": "O 92%", "motion": "bends TiO₄ groups"}, {"frequency_cm-1": 314, "symmetry": "Au (∥ b)", "relative_intensity": 2, "raman_active": false, "kinetic_energy": "O 90%", "motion": "bends TiO₄ groups"}, {"frequency_cm-1": 322, "symmetry": "Bg", "relative_intensity": null, "raman_active": true, "kinetic_energy": "O 87%", "motion": "bends TiO₄ groups"}, {"frequency_cm-1": 330, "symmetry": "Au (∥ b)", "relative_intensity": 0, "raman_active": false, "kinetic_energy": "O 76%, Ti 22%", "motion": "bends TiO₄ groups"}, {"frequency_cm-1": 331, "symmetry": "Bu (⊥ b)", "relative_intensity": 10, "raman_active": false, "kinetic_energy": "O 79%, Ti 21%", "motion": "bends TiO₄ groups"}, {"frequency_cm-1": 340, "symmetry": "Ag", "relative_intensity": null, "raman_active": true, "kinetic_energy": "O 94%", "motion": "bends TiO₄ groups"}, {"frequency_cm-1": 346, "symmetry": "Bg", "relative_intensity": null, "raman_active": true, "kinetic_energy": "O 96%", "motion": "bends TiO₄ groups"}, {"frequency_cm-1": 353, "symmetry": "Au (∥ b)", "relative_intensity": 1, "raman_active": false, "kinetic_energy": "O 85%", "motion": "bends TiO₄ groups"}, {"frequency_cm-1": 355, "symmetry": "Ag", "relative_intensity": null, "raman_active": true, "kinetic_energy": "O 88%", "motion": "bends TiO₄ groups"}, {"frequency_cm-1": 359, "symmetry": "Bu (⊥ b)", "relative_intensity": 7, "raman_active": false, "kinetic_energy": "O 73%, Ti 25%", "motion": "bends TiO₄ groups"}, {"frequency_cm-1": 361, "symmetry": "Bg", "relative_intensity": null, "raman_active": true, "kinetic_energy": "O 92%", "motion": "bends TiO₄ groups"}, {"frequency_cm-1": 367, "symmetry": "Bu (⊥ b)", "relative_intensity": 3, "raman_active": false, "kinetic_energy": "O 85%", "motion": "bends TiO₄ groups"}, {"frequency_cm-1": 376, "symmetry": "Bg", "relative_intensity": null, "raman_active": true, "kinetic_energy": "O 88%", "motion": "bends TiO₄ groups"}, {"frequency_cm-1": 386, "symmetry": "Ag", "relative_intensity": null, "raman_active": true, "kinetic_energy": "O 81%, Ti 15%", "motion": "bends TiO₄ groups"}, {"frequency_cm-1": 389, "symmetry": "Au (∥ b)", "relative_intensity": 8, "raman_active": false, "kinetic_energy": "O 80%, Ti 19%", "motion": "bends TiO₄ groups"}, {"frequency_cm-1": 392, "symmetry": "Ag", "relative_intensity": null, "raman_active": true, "kinetic_energy": "O 86%", "motion": "bends TiO₄ groups"}, {"frequency_cm-1": 393, "symmetry": "Bg", "relative_intensity": null, "raman_active": true, "kinetic_energy": "O 80%", "motion": "bends TiO₄ groups"}, {"frequency_cm-1": 398, "symmetry": "Bu (⊥ b)", "relative_intensity": 1, "raman_active": false, "kinetic_energy": "O 85%", "motion": "bends TiO₄ groups"}, {"frequency_cm-1": 665, "symmetry": "Ag", "relative_intensity": null, "raman_active": true, "kinetic_energy": "O 65%, Ti 35%", "motion": "stretches Ti–O antisymmetrically"}, {"frequency_cm-1": 674, "symmetry": "Au (∥ b)", "relative_intensity": 3, "raman_active": false, "kinetic_energy": "O 64%, Ti 36%", "motion": "stretches Ti–O antisymmetrically"}, {"frequency_cm-1": 676, "symmetry": "Bu (⊥ b)", "relative_intensity": 100, "raman_active": false, "kinetic_energy": "O 67%, Ti 33%", "motion": "stretches Ti–O antisymmetrically"}, {"frequency_cm-1": 682, "symmetry": "Ag", "relative_intensity": null, "raman_active": true, "kinetic_energy": "O 63%, Ti 37%", "motion": "stretches Ti–O antisymmetrically"}, {"frequency_cm-1": 683, "symmetry": "Bg", "relative_intensity": null, "raman_active": true, "kinetic_energy": "O 65%, Ti 35%", "motion": "stretches Ti–O antisymmetrically"}, {"frequency_cm-1": 683, "symmetry": "Bu (⊥ b)", "relative_intensity": 92, "raman_active": false, "kinetic_energy": "O 65%, Ti 35%", "motion": "stretches Ti–O antisymmetrically"}, {"frequency_cm-1": 710, "symmetry": "Bg", "relative_intensity": null, "raman_active": true, "kinetic_energy": "O 64%, Ti 36%", "motion": "stretches Ti–O antisymmetrically"}, {"frequency_cm-1": 713, "symmetry": "Au (∥ b)", "relative_intensity": 87, "raman_active": false, "kinetic_energy": "O 76%, Ti 24%", "motion": "stretches Ti–O"}, {"frequency_cm-1": 722, "symmetry": "Bu (⊥ b)", "relative_intensity": 5, "raman_active": false, "kinetic_energy": "O 81%, Ti 19%", "motion": "stretches Ti–O"}, {"frequency_cm-1": 736, "symmetry": "Ag", "relative_intensity": null, "raman_active": true, "kinetic_energy": "O 74%, Ti 25%", "motion": "stretches Ti–O"}, {"frequency_cm-1": 759, "symmetry": "Bg", "relative_intensity": null, "raman_active": true, "kinetic_energy": "O 84%, Ti 15%", "motion": "stretches Ti–O"}, {"frequency_cm-1": 765, "symmetry": "Au (∥ b)", "relative_intensity": 0, "raman_active": false, "kinetic_energy": "O 70%, Ti 29%", "motion": "stretches Ti–O antisymmetrically"}, {"frequency_cm-1": 778, "symmetry": "Ag", "relative_intensity": null, "raman_active": true, "kinetic_energy": "O 90%", "motion": "stretches Ti–O"}, {"frequency_cm-1": 783, "symmetry": "Bg", "relative_intensity": null, "raman_active": true, "kinetic_energy": "O 81%, Ti 19%", "motion": "stretches Ti–O"}, {"frequency_cm-1": 792, "symmetry": "Au (∥ b)", "relative_intensity": 33, "raman_active": false, "kinetic_energy": "O 91%", "motion": "stretches Ti–O"}, {"frequency_cm-1": 801, "symmetry": "Bu (⊥ b)", "relative_intensity": 6, "raman_active": false, "kinetic_energy": "O 87%", "motion": "stretches Ti–O"}]}, "structure": {"cell": {"a": 5.956, "b": 7.296, "c": 11.12, "beta": 116.27}, "sites": [["Sr", "4e", 0.0107, 0.0014, 0.2974], ["Sr", "4e", 0.2877, 0.6541, 0.5668], ["Ti", "4e", 0.3548, 0.2176, 0.5832], ["O", "4e", 0.1425, 0.1651, 0.1366], ["O", "4e", 0.2648, 0.5175, 0.0547], ["O", "4e", 0.2839, 0.1667, 0.9249], ["O", "4e", 0.3147, 0.7443, 0.7991]], "relaxed_in": "r²SCAN", "starting_structure": "a guess, made by putting other elements into another crystal's structure, and relaxing or resizing it with learned potentials"}, "ground_state": {"method": "r²SCAN", "program": "dft", "energy_above_hull_meV_per_atom": 34, "magnetic_order": "none"}, "notes_on_the_results": {"notes": ["The second strongest line, at 683 cm⁻¹, is 92% as strong as the strongest, so a small error could make them change places.", "The Born charges, as means over directions and each element's atoms, are 2.56 for Sr, 3.26 for Ti and −2.09 for O. A line's dipole needn't follow from the mean Born charges, since their principal values run from −3.48 to −1.27 for O.", "The remaining notes are on the crystal's structure and ground state.", "The crystal lies 34 meV per atom above another structure of this formula, a measured one (COD 1517788) in space group I4/mmm."]}, "run_times": {"this_property": ["r²SCAN DFPT Γ-point phonons, permittivity and Born charges with their ground state (28 atoms, 24 k-points, further k-points of its own for the field's response): 80 s on 16 vCPUs (AMD EPYC)."]}}